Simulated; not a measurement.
{"material": "AlN with In on 16.7% of the cation sites, as a (0001) film at -2% biaxial strain", "series": ["AlN with 8 X on cation sites, in a cell of 48 formula units, as a film at -2% strain: the element X changes", "AlN with n In on cation sites, in a cell of 48 formula units, as a film at -2% strain: the number n changes", "AlN with 8 In on cation sites, in a cell of 48 formula units, as a film: the strain changes"], "method": "Plane-wave PAW DFT in our DFT code, with static nuclei, in a neutral periodic cell of 48 formula units, Al40In8N48. Structures were searched with the learned potential PET-MAD, which also proposed the steps, and relaxed on r²SCAN+rVV10's forces at the k-point (¼, ¼, ¼). Values in r²SCAN, PBEsol and LDA are each relaxed again in that functional, on its own lattice, and HSE06's are single points on the r²SCAN+rVV10 structures. Energies, gaps and charges are taken on four k-points that include Γ, after a search for lower electronic states, which also tries spin in the main method, and in the others if the gap is narrow. A gap is between the last filled and the first empty level there, a defect's included. The smooth cutoff is centred at 570 eV, or 510 eV in HSE06. The film is a bulk cell with no surfaces, whose plane is held at this strain from the same composition's stress-free wurtzite phase (positive is tensile). Its height is free. The cations are in one fixed quasi-random arrangement. Coordinations are Hoppe's effective ones, with their weighted bond lengths. The dopants' and vacancies' sites aren't searched again in the reversed state, so it can differ in energy. Uniform reversal is a climbing elastic band on which the columns of atoms along c are held in step. The atoms are otherwise free. A barrier is its top over the starting state. That top wasn't tested for a second unstable direction, so a lower way may lie beside it. The polarisation is half the charge that a reversal moves along c, by Berry phases. Those phases, and the images' and the reversed state's energies, are at (¼, ¼, ¼). The steepest slope is the field along c at which the band's own path would run downhill throughout. Nothing is relaxed in a field, so it only estimates the intrinsic coercive field. Real films switch by nuclei and moving walls, at lower fields. The free path holds no atoms, and its barrier depends on the cell's size. It was searched with PET-MAD, on which its way between the saddles rests. The other methods have only the saddle that is highest in the main one.", "known_errors": ["The checks against measurements give mean differences, for r²SCAN+rVV10 unless another method is named. Our marks were set beforehand. A value's is in brackets, and changes between compositions or stresses have to be within 50% of their size, with 80% going the right way.", "The polarisation, against the remanent one of AlScN, AlBN, AlYN, AlGdN, GaScN and ZnMgO films: 7% off on 15 values (mark 10%); the changes are 37% off; 6 of 6 go the right way. This met our marks.", "The steepest slope of a uniform reversal's energy against its polarisation, in stress-free cells, against alloy films' coercive fields: 4.0 times as large on 9 values (mark 50%). This missed our marks. In clamped AlScN it's 6 times. Films switch by nuclei and moving walls.", "That slope's relative changes, against those of coercive fields: the changes are 39% off; 12 of 14 go the right way. This met our marks.", "Barriers have no measured values. Other dopants weren't checked, nor the effects of vacancies.", "VASP's r²SCAN+rVV10 differs by 1% on 6 barriers (of 228 meV per formula unit on average).", "In undoped crystals, on 24 barriers (of 409 meV per formula unit on average), the differences from the RPA are 3% for r²SCAN+rVV10, 4% for r²SCAN, 8% for PBEsol, 4% for LDA and 2% for HSE06.", "The free path is searched twice, the second time harder, and the lower sound one is kept. ", "Our DFT code warns that the Berry phases' mesh is coarse, but 2×2×4 k-points changed 7 polarisations by 0.2% at most.", "Another quasi-random arrangement of the dopants changed 12 uniform barriers by 4% on average, and 19 meV per formula unit at most."], "starting_state": {"r²SCAN+rVV10": {"a_A": 3.109, "c_A": 5.159, "c_over_a": 1.66, "mean_u": 0.3749, "least_and_most_buckling_of_a_column_A": [0.45, 0.73], "volume_per_cation_site_A3": 21.59, "by_element": {"Al": {"coordination": 4.0, "bond_A": 1.881, "bader_charge_e": 2.5}, "In": {"coordination": 4.0, "bond_A": 2.096, "bader_charge_e": 1.55}, "N": {"coordination": 3.8, "bond_A": 1.899, "bader_charge_e": -2.34}}, "mean_stress_in_the_plane_GPa": -9.5}, "gap_eV": {"r²SCAN+rVV10": 3.48, "HSE06": 4.28}}, "uniform_reversal": {"by the layered hexagonal structure": {"motion": "Each buckled layer flattens, and buckles the other way.", "barrier_meV_per_formula_unit": {"r²SCAN+rVV10": 663.6, "r²SCAN": 656.2, "PBEsol": 628.6, "LDA": 652.5, "HSE06": 654.6}, "polarisation_uC_per_cm2": {"r²SCAN+rVV10": 139.9, "r²SCAN": 139.4, "PBEsol": 139.5, "LDA": 142.0}, "steepest_slope_as_a_field_there_and_back_MV_per_cm": {"r²SCAN+rVV10": [52.6, 52.5], "r²SCAN": [52.9, 52.9], "PBEsol": [49.5, 49.5], "LDA": [51.5, 51.4]}, "reversed_state's_energy_meV_per_formula_unit": {"r²SCAN+rVV10": 0.4, "r²SCAN": 0.4, "PBEsol": 0.3, "LDA": 0.3}, "r²SCAN+rVV10": {"anions'_mean_travel_against_the_cations_A": 1.291, "effective_charge_of_an_anion_over_that_travel_e": -2.92, "images": {"charge_switched_uC_per_cm2": [0.0, 4.7, 15.9, 35.1, 63.9, 100.5, 139.8, 179.4, 216.2, 244.9, 264.2, 275.2, 279.8], "energy_meV_per_formula_unit": [0.0, 17.6, 77.0, 199.3, 399.0, 590.5, 664.0, 589.4, 395.8, 197.0, 74.4, 17.2, 0.4], "largest_force_left_eV_per_A": 0.04}}, "top": {"r²SCAN+rVV10": {"a_A": 3.109, "c_A": 4.918, "c_over_a": 1.582, "mean_u": 0.4999, "least_and_most_buckling_of_a_column_A": [0.0, 0.0], "volume_per_cation_site_A3": 20.58, "by_element": {"Al": {"coordination": 3.2, "bond_A": 1.781, "bader_charge_e": 2.51}, "In": {"coordination": 3.3, "bond_A": 1.999, "bader_charge_e": 1.62}, "N": {"coordination": 3.1, "bond_A": 1.798, "bader_charge_e": -2.36}}, "mean_stress_in_the_plane_GPa": -39.8}, "gap_eV": {"r²SCAN+rVV10": 3.12, "HSE06": 3.85}}}}, "lowest_free_path_found": {"search": "PET-MAD relaxed 10 paths, towards 1 reversed state. The one that was kept, by its r²SCAN+rVV10 top, began as the route by the layered hexagonal structure, taken by single columns. It has 21 high summits in PET-MAD, of which r²SCAN+rVV10 refined 1.", "barrier_meV_per_formula_unit": {"r²SCAN+rVV10": 107.5, "r²SCAN": 102.6, "PBEsol": 104.4, "LDA": 109.5, "HSE06": 102.9}, "r²SCAN+rVV10": {"barrier_eV_per_cell": 5.16, "barrier_over_the_lowest_uniform_one": 0.16, "columns_at_the_top": {"under a fifth of the way": 14, "on their way": 1, "over four fifths of the way": 9}}, "top": {"r²SCAN+rVV10": {"a_A": 3.109, "c_A": 5.261, "c_over_a": 1.692, "mean_u": 0.4784, "least_and_most_buckling_of_a_column_A": [-0.73, 0.78], "volume_per_cation_site_A3": 22.01, "by_element": {"Al": {"coordination": 3.9, "bond_A": 1.873, "bader_charge_e": 2.5}, "In": {"coordination": 3.9, "bond_A": 2.09, "bader_charge_e": 1.56}, "N": {"coordination": 3.7, "bond_A": 1.891, "bader_charge_e": -2.34}}, "mean_stress_in_the_plane_GPa": -10.7}, "gap_eV": {"r²SCAN+rVV10": 2.95, "HSE06": 3.71}}}, "changes": {"from": "AlN with In on 16.7% of the cation sites, as a (0001) film at 0% biaxial strain", "the barrier to uniform reversal by the layered hexagonal structure, in meV per formula unit": {"r²SCAN+rVV10": 154.7, "r²SCAN": 146.4, "PBEsol": 154.6, "LDA": 162.9, "HSE06": 150.9, "methods_agree_on_the_sign": "yes"}, "the barrier on the lowest free path found, in meV per formula unit": {"r²SCAN+rVV10": 4.5, "r²SCAN": 3.8, "PBEsol": 4.9, "LDA": 5.5, "HSE06": 4.0, "methods_agree_on_the_sign": "yes"}, "the polarisation that reverses by the layered hexagonal structure, in μC/cm²": {"r²SCAN+rVV10": 9.5, "r²SCAN": 9.3, "PBEsol": 9.6, "LDA": 9.9, "methods_agree_on_the_sign": "yes"}}, "r²SCAN+rVV10_structure_at_the_top_by_the_layered_hexagonal_structure": {"cell_A": [[9.326, 0.0, 0.0], [0.0, 10.769, 0.0], [0.0, 0.0, 9.835]], "fractional_positions": {"Al": "0.9955 0.0060 0.9428; 0.1639 0.2439 0.9636; 0.0038 0.1631 0.2260; 0.1666 0.4110 0.1847; 0.9950 0.9973 0.4989; 0.1590 0.2498 0.4723; 0.9977 0.1697 0.7162; 0.1623 0.4078 0.7464; 0.9998 0.4975 0.9485; 0.1642 0.7551 0.9655; 0.0015 0.6736 0.1829; 0.1626 0.9272 0.1842; 0.9957 0.5035 0.4963; 0.1548 0.7476 0.4637; 0.9973 0.6655 0.7503; 0.1651 0.9226 0.7486; 0.3347 0.0013 0.9705; 0.5030 0.2506 0.9853; 0.3303 0.1695 0.1994; 0.5038 0.4074 0.2105; 0.5052 0.2473 0.4472; 0.3323 0.1621 0.7356; 0.3355 0.4958 0.9621; 0.4943 0.7446 0.9713; 0.4979 0.9277 0.2509; 0.5038 0.7532 0.4703; 0.5018 0.9247 0.6888; 0.8356 0.2531 0.9725; 0.6723 0.1625 0.2346; 0.6751 0.0015 0.4722; 0.8366 0.2501 0.4751; 0.6722 0.1622 0.7083; 0.8350 0.4154 0.7222; 0.6676 0.4993 0.9659; 0.8285 0.7478 0.9480; 0.8416 0.9214 0.2269; 0.6745 0.5032 0.4664; 0.8382 0.7477 0.4939; 0.6676 0.6696 0.7166; 0.8338 0.9145 0.7160", "In": "0.3158 0.0076 0.4656; 0.5097 0.4062 0.7135; 0.3234 0.6622 0.2203; 0.3263 0.4903 0.4671; 0.3300 0.6749 0.7142; 0.6621 0.9963 0.9725; 0.8495 0.4207 0.2260; 0.6708 0.6746 0.2195", "N": "0.0013 0.0038 0.2189; 0.1616 0.2473 0.1950; 0.0012 0.1617 0.4874; 0.1391 0.4071 0.4691; 0.9988 0.0032 0.7226; 0.1674 0.2435 0.7406; 0.9942 0.1687 0.9547; 0.1663 0.4129 0.9622; 0.0283 0.5163 0.2109; 0.1552 0.7654 0.1720; 0.9982 0.6630 0.4750; 0.1435 0.9055 0.4698; 0.0021 0.4987 0.7338; 0.1480 0.7616 0.7571; 0.9936 0.6635 0.9582; 0.1637 0.9286 0.9628; 0.3313 0.0039 0.2123; 0.5032 0.2417 0.2188; 0.3304 0.1912 0.4587; 0.5216 0.4112 0.4546; 0.3322 0.9979 0.7237; 0.5015 0.2241 0.7134; 0.3369 0.1674 0.9762; 0.5000 0.4134 0.9688; 0.3357 0.4777 0.2070; 0.4935 0.7668 0.2575; 0.3266 0.6800 0.4700; 0.5091 0.9227 0.4721; 0.3204 0.4901 0.7227; 0.5160 0.7609 0.6839; 0.3312 0.6619 0.9652; 0.4807 0.9031 0.9673; 0.6711 0.9965 0.2300; 0.8396 0.2377 0.2454; 0.6702 0.1656 0.4602; 0.8333 0.4181 0.4863; 0.6701 0.9995 0.7144; 0.8314 0.2511 0.7018; 0.6710 0.1802 0.9825; 0.8369 0.4154 0.9617; 0.6589 0.4935 0.1850; 0.8538 0.7617 0.2244; 0.6715 0.6652 0.4749; 0.8326 0.9134 0.4922; 0.6826 0.5095 0.7468; 0.8351 0.7476 0.7173; 0.6616 0.6697 0.9609; 0.8477 0.9080 0.9505"}}, "run_times": ["one route's r²SCAN+rVV10 relaxations and elastic bands in our DFT code, with starts and steps from PET-MAD (96 atoms): 1,008 s on 8 vCPUs (AMD EPYC).", "a search for paths with PET-MAD, and its r²SCAN+rVV10 saddles in our DFT code, 2 runs (96 atoms): 1,994 to 5,148 s each on 16 vCPUs (AMD EPYC, Intel Xeon).", "r²SCAN+rVV10 single points in our DFT code, with a search for lower electronic states and Bader charges (96 atoms): 440 s on 8 vCPUs (Intel Xeon).", "the phases, bands and saddle relaxed again in r²SCAN, in our DFT code, with steps from PET-MAD (96 atoms): 780 s on 8 vCPUs (Intel Xeon).", "r²SCAN single points in our DFT code, with a search for lower electronic states (96 atoms): 64 s on 8 vCPUs (Intel Xeon).", "the phases, bands and saddle relaxed again in PBEsol, in our DFT code, with steps from PET-MAD (96 atoms): 590 s on 8 vCPUs (Intel Xeon).", "PBEsol single points in our DFT code, with a search for lower electronic states (96 atoms): 63 s on 8 vCPUs (Intel Xeon).", "the phases, bands and saddle relaxed again in LDA, in our DFT code, with steps from PET-MAD (96 atoms): 429 s on 8 vCPUs (Intel Xeon).", "LDA single points in our DFT code, with a search for lower electronic states (96 atoms): 38 s on 8 vCPUs (AMD EPYC).", "HSE06 single points in our DFT code, with a search for lower electronic states (96 atoms): 1,225 s on 16 vCPUs (Intel Xeon).", "r²SCAN+rVV10 single points in our DFT code, with a search for lower electronic states and Berry phases (96 atoms): 165 s on 8 vCPUs (Intel Xeon).", "r²SCAN single points in our DFT code, with a search for lower electronic states and Berry phases (96 atoms): 152 s on 8 vCPUs (Intel Xeon).", "PBEsol single points in our DFT code, with a search for lower electronic states and Berry phases (96 atoms): 87 s on 8 vCPUs (Intel Xeon).", "LDA single points in our DFT code, with a search for lower electronic states and Berry phases (96 atoms): 78 s on 8 vCPUs (Intel Xeon)."]}